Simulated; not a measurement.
{"formula": "La6C2NSe3", "space_group": "C2/m", "property": "relaxed structure and formation energy", "method": {"name": "r²SCAN", "program": "dft", "known_error": "On compounds other than oxides and halides in our tests, it missed measured formation enthalpies by 0.06 eV per atom and volumes by 1.6% on average. Its competing phases and elements may have used any of our builds. Put on one zero, their energies agreed within 0.13 meV per atom in nine of ten, but about one magnetic run in fifty ended in another state."}, "notes": ["A learned potential took the relaxation's first steps, and DFT finished it. No distortion of lower symmetry was looked for, except any that an order of spins or orbitals brings, so the crystal may be unstable against one.", "The hull is built from a list of measured and predicted phases of these elements, in the same method. Most of those were relaxed by a learned potential and then loosely by DFT, which in a few left the potential's cell as it was.", "The states at the Fermi level are averaged over about 0.1 eV.", "A label such as La1 counts that element's sites, in the structure's order.", "Our list of phases has no other structure of this formula, so none was compared."], "values": {"formation_energy_eV_per_atom": -1.466, "energy_above_hull_meV_per_atom": 28, "cohesive_energy_eV_per_atom": 5.73, "band_gap_eV": 0.0, "states_at_fermi_level_per_eV_per_atom": 0.23, "unenhanced_sommerfeld_coefficient_mJ_per_K2_per_mol_of_atoms": 0.54, "density_g_per_cm3": 6.33, "volume_Å3_per_atom": 24.21, "magnetic_order": "none", "dimensions_of_bonding": 3, "is_polar": false, "nearest_neighbours_Å": {"La–N": 2.71, "La–C": 2.73, "La–Se": 3.08}, "neighbours": {"La1": "1 N at 2.72 Å, 2 C at 2.73 Å, 3 Se at 3.09 Å and 9 La at 3.70 to 4.01 Å [LaNC₂Se₃ octahedron, angles 81 to 94°]", "La2": "1 N at 2.71 Å, 2 C at 2.73 Å, 3 Se (2 at 3.08 and 1 at 3.09 Å) and 9 La at 3.69 to 4.01 Å [LaNC₂Se₃ octahedron, angles 81 to 95°]", "C": "6 La at 2.73 Å", "N": "6 La (4 at 2.71 and 2 at 2.72 Å)", "Se1": "6 La (4 at 3.08 and 2 at 3.09 Å)", "Se2": "6 La (2 at 3.08 and 4 at 3.09 Å)"}, "lowest_mixture_of_other_formulas": [{"formula": "La6CSe5", "space_group": "C2/m", "share_of_atoms": 0.476, "formation_energy_eV_per_atom": -1.937, "structure_is_by_analogy": true}, {"formula": "La2C2Se", "space_group": "C2/c", "share_of_atoms": 0.258, "formation_energy_eV_per_atom": -1.148, "structure_is_from": "Alexandria"}, {"formula": "La4N3", "space_group": "R-3m", "share_of_atoms": 0.194, "formation_energy_eV_per_atom": -1.336, "structure_is_from": "OQMD"}, {"formula": "La2C", "space_group": "R-3m", "share_of_atoms": 0.071, "formation_energy_eV_per_atom": -0.223, "structure_is_by_analogy": true}], "energy_above_that_mixture_meV_per_atom": 28}, "structure": {"cell": {"a": 6.931, "b": 12.003, "c": 7.357, "beta": 108.3}, "sites": [["La", "4i", 0.2629, 0, 0.7922], ["La", "8j", 0.2347, 0.1658, 0.2069], ["C", "4g", 0, 0.3336, 0], ["N", "2a", 0, 0, 0], ["Se", "2d", 0, 0.5, 0.5], ["Se", "4h", 0, 0.1678, 0.5]], "relaxed_in": "r²SCAN", "before_relaxation": {"source": "a calculated one from the Alexandria database", "space_group": "C2/m", "cell": {"a": 6.926, "b": 11.992, "c": 7.357, "beta": 108.29}, "sites": [["La", "4i", 0.2626, 0, 0.7918], ["La", "8j", 0.2349, 0.1658, 0.2071], ["C", "4g", 0, 0.3336, 0], ["N", "2a", 0, 0, 0], ["Se", "2d", 0, 0.5, 0.5], ["Se", "4h", 0, 0.1679, 0.5]]}}, "notes_on_the_results": {"notes": ["Through its 2 C, 1 N and 3 Se, each La shares edges with 12 La, and corners with 6 La (La–N/C/Se–La 179 to 180°).", "The formation energy is relative to double hcp La, graphite, N₂ molecules and trigonal Se.", "No lower state came from starting with parallel spins."]}, "run_times": {"relaxation_and_ground_state": ["The learned potential PET-MAD, first guess at the structure, which DFT may not use (12 atoms): 11 s on 4 vCPUs (AMD EPYC).", "r²SCAN single point, 2 runs (12 atoms): 21 s (36 k-points, spin-polarised) and 22 s (5×5×5 k-mesh, light settings) on 4 vCPUs (AMD EPYC).", "r²SCAN single point, 3 runs (12 atoms): from 11 s (5×5×5 k-mesh, spin-polarised, light settings) to 16 s (288 k-points) on 16 vCPUs (AMD EPYC), summing to 40 s.", "r²SCAN relaxation (12 atoms, 180 k-points, 5 steps): 21 s on 16 vCPUs (AMD EPYC).", "r²SCAN single point with band energies (12 atoms, 180 k-points, bands at 227 k-points): 23 s on 16 vCPUs (AMD EPYC).", "Together these used 26 vCPU-minutes."]}}